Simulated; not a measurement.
{"formula": "Mn2Fe5SiB2", "space_group": "P4/mbm", "property": "relaxed structure and formation energy", "method": {"name": "r²SCAN", "program": "dft", "known_error": "On magnetic metals in our tests, it missed measured formation enthalpies by 0.08 eV per atom and volumes by 2% on average. Its competing phases and elements may have used any of our builds. Put on one zero, their energies agreed within 0.13 meV per atom in nine of ten, but about one magnetic run in fifty ended in another state."}, "notes": ["A learned potential took the relaxation's first steps, and DFT finished it. No distortion of lower symmetry was looked for, except any that an order of spins or orbitals brings, so the crystal may be unstable against one.", "The hull is built from a list of measured and predicted phases of these elements, in the same method. Most of those were relaxed by a learned potential and then loosely by DFT, which in a few left the potential's cell as it was.", "In our tests the cohesive energies of 22 transition metals missed by 0.4 eV per atom on average, and a compound carries its elements' errors in proportion.", "The states at the Fermi level are averaged over about 0.1 eV.", "A label such as Fe1 counts that element's sites, in the structure's order.", "Our list of phases has no other structure of this formula, so none was compared.", "r²SCAN puts the magnetic metals Cr, Fe and Co too low in energy beside many of their compounds, so one that has been made can seem unstable, most of all where that element is among its competing phases. In our tests, the formation energies of CoSb, Co₂P, Zr₂Co, HfCo₂, FeGe, FeSi and Cr₃Si lay about 0.1 to 0.2 eV per atom above measured ones, but those of Pt's alloys with Cr or Fe (CrPt₃, FePt, FePt₃ and Fe₃Pt) lay about as far below.", "r²SCAN can give a metal moments that are too large, or that the real one lacks, and can choose the wrong order."], "values": {"formation_energy_eV_per_atom": -0.158, "energy_above_hull_meV_per_atom": 123, "cohesive_energy_eV_per_atom": 4.84, "band_gap_eV": 0.0, "states_at_fermi_level_per_eV_per_atom": 0.33, "unenhanced_sommerfeld_coefficient_mJ_per_K2_per_mol_of_atoms": 0.78, "density_g_per_cm3": 7.2, "volume_Å3_per_atom": 10.11, "magnetic_order": "ferrimagnetic", "kind_of_order_is_decided_in_this_method": true, "net_moment_μB_per_formula_unit": 3.38, "dimensions_of_bonding": 3, "is_polar": false, "nearest_neighbours_Å": {"Fe–B": 2.04, "Fe–Si": 2.35, "Mn–B": 2.45}, "neighbours": {"Mn": "3 B (1 at 2.45 and 2 at 2.53 Å), 10 Fe (2 at 2.49, 4 at 2.62 and 4 at 2.68 Å) and 2 Mn at 2.84 Å", "Fe1": "4 B at 2.04 Å, 4 Mn at 2.49 Å and 6 Fe (4 at 2.52 and 2 at 2.84 Å)", "Fe2": "2 B at 2.05 Å (88° apart), 2 Si at 2.35 Å, 6 Fe at 2.52 to 2.84 Å and 4 Mn (2 at 2.62 and 2 at 2.68 Å)", "Si": "8 Fe at 2.35 Å [cube]", "B": "6 Fe (2 at 2.04 and 4 at 2.05 Å) and 3 Mn (1 at 2.45 and 2 at 2.53 Å)"}, "shortest_distances_of_other_pairs_Å": {"Si–Si": 2.84, "Mn–Si": 3.13}, "lowest_mixture_of_other_formulas": [{"formula": "Fe13Si2", "space_group": "C2/m", "share_of_atoms": 0.429, "formation_energy_eV_per_atom": -0.133, "structure_is_by_analogy": true}, {"formula": "MnB", "space_group": "Pnma", "share_of_atoms": 0.4, "formation_energy_eV_per_atom": -0.468, "structure_is_from": "the Materials Project"}, {"formula": "Fe3Si", "space_group": "Pm-3n", "share_of_atoms": 0.171, "formation_energy_eV_per_atom": -0.217, "structure_is_from": "our own calculations"}], "energy_above_that_mixture_meV_per_atom": 123}, "structure": {"cell": {"a": 8.446, "c": 2.836}, "sites": [["Mn", "4g", 0.1718, 0.6718, 0], ["Fe", "2c", 0, 0.5, 0.5], ["Fe", "8j", 0.0698, 0.2103, 0.5], ["Si", "2a", 0, 0, 0], ["B", "4g", 0.3767, 0.8767, 0]], "relaxed_in": "r²SCAN", "before_relaxation": {"source": "a calculated one from the Alexandria database", "space_group": "P4/mbm", "cell": {"a": 8.439, "c": 2.782}, "sites": [["Mn", "4g", 0.1754, 0.6754, 0], ["Fe", "2c", 0, 0.5, 0.5], ["Fe", "8j", 0.0683, 0.212, 0.5], ["Si", "2a", 0, 0, 0], ["B", "4g", 0.3757, 0.8757, 0]]}}, "notes_on_the_results": {"notes": ["The formation energy is relative to antiferromagnetic δ-Mn (lower in r²SCAN than its usual form), ferromagnetic bcc Fe, diamond Si and α-rhombohedral B.", "The Fe₃Si in the mixture lies 15 meV per atom below a measured form, which is in space group Fm-3m (COD 9015475)."]}, "run_times": {"relaxation_and_ground_state": ["The learned potential PET-OMat, first guess at the structure, which DFT may not use (20 atoms): 11 s on 4 vCPUs (AMD EPYC).", "r²SCAN single point, 2 runs (20 atoms, spin-polarised): 37 s (72 k-points) and 38 s (40 k-points) on 4 vCPUs (Intel Xeon).", "r²SCAN single point, 42 runs (spin-polarised): from 5 s (20 atoms, 224 k-points, light settings) to 1.8 min (40 atoms, 108 k-points, light settings) on 16 vCPUs, summing to 20 min.", "r²SCAN relaxation, 11 runs (spin-polarised): from 18 s (20 atoms, 224 k-points, 8 steps) to 3.1 min (40 atoms, 96 k-points, 15 steps) on 16 vCPUs, summing to 15 min.", "r²SCAN single point with band energies (20 atoms, 450 k-points, bands at 122 k-points, spin-polarised): 48 s on 16 vCPUs (Intel Xeon).", "Together these used 9.6 vCPU-hours."]}}